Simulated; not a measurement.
{"material": "Ru(0001) on Ta₂O₅(110) (B-type pentoxide structure)", "family": "metal films on oxides and halides", "design": {"metal": "Ru(0001)", "substrate": "Ta2O5(110)"}, "interface": "Ru(0001) on Ta₂O₅(110) (B-type pentoxide structure)", "metal_structure": "hcp", "model": "A clean film on a clean face, at 0 K. It is strained to a common cell with at least six of its atoms to a layer, and never to a smaller one or a multiple of that, even where the two lattices match, so it usually meets the face at many different sites. The work of adhesion is the work to part them, or twice the metal's surface energy if that is less. The contact angle follows from it by the Young–Dupré equation.", "method": "r²SCAN+rVV10 with PAW at 450 eV, in the DFT code. The learned potential PET-MAD searched for the face's reconstruction and the film's placing, and DFT relaxed the lowest that it found, with the ceramic's lower half held and the film's outer layers rigid. There is no dipole correction. Each material's crystal and surface energy, and an insulator's band edges, were calculated once beforehand, and aren't among this design's timed runs.", "check_against_measurements": {"summary": "The work of adhesion was compared with published wetting, mostly read at second hand (Harding 1970, Ogino 1973, Li 1992, Gladkikh 2015, and others). Nearly all is of liquid drops, whose works were divided by 0.78, the median ratio of the liquids' measured tensions to the calculated surface energies. On 46 pairs, changes were 0.73 J/m² off, against 0.84 for predicting none, but changes of substrate alone were no better than predicting none, and Fe, Co and Ni on silica came out about 1 J/m² too low. So the least change is supported only for a change of metal. A single contact angle, fitted to all pairs, does better, at 0.60. Pairs that reacted in the laboratory were left out, though some are allowed here, such as Ti on MgO. The angle was not scored, and the height and the barrier are unchecked. Three pairs that were found later, on Y₂O₃ and BaTiO₃, were missed by 0.4 to 0.6 J/m², and leave those figures nearly as they are. Only 16 of the listed crystals were compared, so the rest are unchecked, as are films of Sb, Bi and compounds.", "properties": {"work of adhesion": {"bar": "missed, with an error in a change of 0.73 J/m² where at most 0.45 was allowed, and 73% of signs right where 80% were needed", "least_change_taken_as_resolved": "0.8 J/m²"}}, "failed": {"a work of adhesion's change between two substrates": "an error in a change of 0.68 J/m², against a bar of 0.45 and 0.60 for predicting no change"}}, "warnings": ["There is no Hubbard U, and no spin unless the metal is a magnet, so electrons that pass to the oxide's cations are poorly described."], "work_of_adhesion_J_per_m2": 1.48, "work_to_part_J_per_m2": 1.48, "work_to_part_before_sides_relax_J_per_m2": 1.93, "work_to_part_by_PET_MAD_J_per_m2": 0.92, "given_back_as_sides_relax_J_per_m2": {"film": 0.07, "ceramic": 0.38}, "contact_angle_degrees": 123, "metal_surface_energy_J_per_m2": 3.24, "ceramic_surface_energy_mean_of_both_faces_J_per_m2": 1.43, "first_layer_above_highest_ceramic_atom_angstrom": 2.11, "first_layer_to_nearest_ceramic_atom": {"Ru–O": {"least_angstrom": 2.11, "mean_angstrom": 2.78, "film_atoms": 6, "film_atoms_near_the_least": 2, "near_means_within_angstrom": 0.35}, "Ru–Ta": {"least_angstrom": 2.76, "mean_angstrom": 3.38, "film_atoms": 6, "film_atoms_near_the_least": 2, "near_means_within_angstrom": 0.35}}, "in_the_top_angstrom_of_a_cell_of_the_bare_face": "2 O and 1 Ta", "area_angstrom2": 36.7, "film_principal_strains": [0.025, -0.0525], "angle_as_laid_between_film_shortest_in_plane_bond_and_face_shortest_repeat_degrees": 0.0, "k_mesh": [5, 4, 1], "electron_barrier_with_HSE06_edges_eV": 1.88, "ceramic_HSE06_gap_on_its_mesh_eV": 4.79, "barrier_range_over_the_middle_atoms_eV": 0.73, "barrier_definition": "The bulk's HSE06 conduction edge, lined up on the electrostatic potential at the slab's middle atoms, less the slab's r²SCAN+rVV10 Fermi level. The range is the span of those atoms' line-ups. That span is between single sites of a thin, relaxed slab, and isn't the mean's error. In 173 test designs the innermost atoms alone moved the mean by at most about 0.25 eV.", "bulk_HSE06_and_r2SCAN_edges_seconds_on_16_CPUs": 100, "crystals": ["Ta₂O₅ is indexed in C2/c, with a = 12.782 Å, b = 4.846 Å, c = 5.512 Å, β = 104.2°, as DFT relaxed it. It started from the Crystallography Open Database's entry 1528678, of Nb2O5, which PET-MAD relaxed first."], "structure_relaxed_by_PET_MAD": {"cell_angstrom": [[5.512, 0.0, 0.0], [-1.569, 6.652, 0.0], [0.0, 0.0, 27.89]], "elements": ["O", "Ta", "O", "O", "O", "Ta", "O", "O", "Ta", "O", "O", "O", "Ta", "O", "O", "Ta", "O", "O", "O", "Ta", "O", "O", "Ta", "O", "O", "O", "Ta", "O", "Ru", "Ru", "Ru", "Ru", "Ru", "Ru", "Ru", "Ru", "Ru", "Ru", "Ru", "Ru", "Ru", "Ru", "Ru", "Ru", "Ru", "Ru", "Ru", "Ru", "Ru", "Ru", "Ru", "Ru"], "positions_angstrom": [[-0.274, 4.627, 5.5], [0.214, 2.833, 6.097], [0.276, 0.993, 5.628], [2.724, 0.576, 6.55], [1.899, 3.075, 6.663], [-0.492, 6.116, 6.748], [4.558, 2.713, 7.479], [3.505, 5.5, 7.644], [2.895, 1.831, 7.968], [0.696, 5.204, 8.106], [1.092, 0.964, 8.439], [3.882, 0.627, 9.082], [2.202, 5.169, 9.203], [2.566, 3.295, 9.241], [-0.151, 2.999, 10.266], [0.125, 1.166, 10.183], [3.994, 5.617, 10.295], [1.283, 5.331, 10.964], [1.706, 1.142, 11.189], [-0.557, 4.481, 11.499], [4.444, 0.837, 11.719], [3.42, 3.61, 12.244], [2.829, 0.223, 12.452], [0.578, 3.34, 12.914], [-0.358, 5.776, 12.878], [2.148, 5.554, 13.78], [2.204, 3.577, 13.658], [2.562, 1.535, 13.851], [3.616, 3.506, 16.071], [6.176, 3.497, 16.052], [4.843, 5.734, 15.968], [3.404, 7.939, 16.044], [7.603, 5.686, 15.896], [6.17, 7.983, 15.911], [4.904, 2.794, 18.174], [7.661, 2.806, 18.078], [6.222, 5.033, 18.069], [4.813, 7.246, 18.06], [3.456, 5.051, 18.071], [7.499, 7.231, 18.042], [3.514, 3.516, 20.262], [6.27, 3.516, 20.262], [4.829, 5.733, 20.262], [3.387, 7.95, 20.262], [7.585, 5.733, 20.262], [6.143, 7.95, 20.262], [4.913, 2.776, 22.39], [7.669, 2.776, 22.39], [6.228, 4.994, 22.39], [4.786, 7.211, 22.39], [3.472, 4.994, 22.39], [7.542, 7.211, 22.39]]}, "structure_relaxed_by_DFT": {"cell_angstrom": [[5.512, 0.0, 0.0], [-1.569, 6.652, 0.0], [0.0, 0.0, 27.89]], "elements": ["O", "Ta", "O", "O", "O", "Ta", "O", "O", "Ta", "O", "O", "O", "Ta", "O", "O", "Ta", "O", "O", "O", "Ta", "O", "O", "Ta", "O", "O", "O", "Ta", "O", "Ru", "Ru", "Ru", "Ru", "Ru", "Ru", "Ru", "Ru", "Ru", "Ru", "Ru", "Ru", "Ru", "Ru", "Ru", "Ru", "Ru", "Ru", "Ru", "Ru", "Ru", "Ru", "Ru", "Ru"], "positions_angstrom": [[-0.274, 4.627, 5.5], [0.214, 2.833, 6.097], [0.276, 0.993, 5.628], [2.724, 0.576, 6.55], [1.899, 3.075, 6.663], [-0.492, 6.116, 6.748], [4.558, 2.713, 7.479], [3.505, 5.5, 7.644], [2.895, 1.831, 7.968], [0.696, 5.204, 8.106], [1.092, 0.964, 8.439], [3.882, 0.627, 9.082], [2.202, 5.169, 9.203], [2.566, 3.295, 9.241], [-0.136, 3.004, 10.237], [0.116, 1.164, 10.19], [3.994, 5.618, 10.287], [1.284, 5.334, 10.949], [1.7, 1.132, 11.177], [-0.547, 4.471, 11.498], [4.433, 0.853, 11.713], [3.423, 3.58, 12.158], [2.828, 0.218, 12.456], [0.547, 3.346, 12.897], [-0.376, 5.787, 12.874], [2.154, 5.54, 13.709], [2.212, 3.577, 13.573], [2.536, 1.553, 13.805], [3.562, 3.508, 15.974], [6.131, 3.508, 15.959], [4.811, 5.728, 15.886], [3.363, 7.941, 15.956], [7.574, 5.692, 15.857], [6.142, 7.978, 15.875], [4.874, 2.79, 18.066], [7.626, 2.811, 18.004], [6.181, 5.031, 17.981], [4.755, 7.237, 17.985], [3.439, 5.026, 17.976], [7.495, 7.234, 17.983], [3.492, 3.511, 20.144], [6.248, 3.511, 20.144], [4.806, 5.728, 20.144], [3.365, 7.946, 20.144], [7.562, 5.728, 20.144], [6.121, 7.946, 20.144], [4.891, 2.772, 22.272], [7.647, 2.772, 22.272], [6.206, 4.989, 22.272], [4.764, 7.207, 22.272], [3.449, 4.989, 22.272], [7.52, 7.207, 22.272]]}, "run_times": ["search of a film's placings with PET-MAD (52 atoms): 39 s on 16 vCPUs (AMD EPYC).", "r²SCAN+rVV10 relaxation of a slab, 5 runs (24 to 52 atoms): 38 to 151 s each on 16 vCPUs (AMD EPYC).", "r²SCAN+rVV10 levels of a slab (52 atoms): 38 s on 16 vCPUs (AMD EPYC)."]}